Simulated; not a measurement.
{"formula": "Be5Te3Se2", "space_group": "I-4m2", "property": "pair of antisites", "of": {"defect": "Be and Te on each other's sites", "charge": 0}, "method": {"name": "r²SCAN supercell, relaxed in a fixed cell", "program": "dft", "known_error": "It wasn't checked against measurement; in our tests larger cells changed it by up to 0.52 eV, and may change it by more where the two atoms aren't neighbours or leave their sites."}, "notes": ["Two nearby atoms of unlike elements, from among Be and Te, were exchanged in a supercell of 90 atoms that repeats every 11.6 Å, and all atoms were relaxed in the fixed cell.", "Only the neutral defect was calculated, though in a crystal with a gap a charged one may cost less.", "An element's sites are numbered in the order in which the structure lists them.", "The values leave out spin–orbit coupling.", "The remaining notes are on the crystal's structure and ground state.", "The gap in r²SCAN is typically 20 to 30% too narrow, by our tests.", "With spin–orbit coupling a gap in r²SCAN is usually too narrow, so it needn't be nearer the real one than the gap without."], "values": {"energy_to_exchange_two_nearby_atoms_eV": 9.66}, "structure": {"cell": {"a": 3.871, "c": 27.197}, "sites": [["Be", "2a", 0, 0, 0], ["Be", "4e", 0, 0, 0.1968], ["Be", "4e", 0, 0, 0.4098], ["Te", "2c", 0, 0.5, 0.25], ["Te", "4f", 0, 0.5, 0.6437], ["Se", "4f", 0, 0.5, 0.0451]], "relaxed_in": "r²SCAN", "starting_structure": "a calculated one, made by putting other elements into a structure from the Materials Project or the Crystallography Open Database and relaxing it with the learned potential PET-OMat"}, "ground_state": {"method": "r²SCAN", "program": "dft", "energy_above_hull_meV_per_atom": 34, "magnetic_order": "none"}, "notes_on_the_results": {"notes": ["The cheapest pair that stays exchanged is Be3–Te2 (4.57 Å), whose exchange takes 9.66 eV.", "The mean distance to the atoms that were nearest to each site goes from 2.36 to 2.87 Å with Te on Be3's site (2 Te and 2 Se, which end at 2.65 to 3.34 Å) and from 2.42 to 2.24 Å with Be on Te2's site (4 Be, which end at 2.07 to 2.33 Å). Those atoms are each site's nearest before the swap, and needn't be so afterwards. The distances that shorten by 0.4 Å or more, to under 3.6 Å, are 1 Be–Te from 3.87 to 2.55 Å, 1 Be–Be from 3.87 to 2.33 Å, 1 Be–Te from 3.68 to 3.24 Å, 1 Se–Te from 4.16 to 3.58 Å, 2 Se–Se from 3.87 to 3.42 Å, 1 Be–Be from 3.87 to 3.11 Å and 3 more, which may include new bonds. In all, 3 Be, 2 Te and 1 Se move by 0.6 to 1.1 Å.", "The crystal's gap in r²SCAN is 2.33 eV, and the swap leaves 2.0 electrons in it, about 0.5 eV above the valence band, and 4.0 empty states in it, about 1.8 eV above the valence band. Further empty levels lie down to about 0.2 eV under the conduction band.", "A learned potential (PET-OMat) gave DFT its first guesses, and found no other low minimum by pushing the atoms around this pair, leaving aside any in which it goes back. Also relaxed: Be1–Te1 (7.07 Å) from its first guess, 0.01 eV higher; Be1–Te1 (7.07 Å) from a pushed guess, 0.05 eV higher; Be1–Te2 (4.36 Å), 0.08 eV higher; Be3–Te1 (4.76 Å) from a pushed guess, 0.32 eV higher; Be3–Te1 (4.76 Å) from its first guess, 0.46 eV higher; Be2–Te2 (4.75 Å), 0.66 eV higher. Be3–Te2 (2.42 Å), Be2–Te2 (2.42 Å) and Be2–Te1 (2.42 Å) don't count, since on relaxing one of the two atoms goes back to its own site. But the exchange of Be3–Te2 (2.42 Å) then leaves another defect, with an atom of Be 2.6 Å from the nearest Be site. That takes only about 2.8 eV, on the relaxation's k-points and with no further check, so the crystal may disorder more easily than its swap suggests. Further pairs were relaxed only with that potential, which can't rule out Be1–Te2 (5.83 Å), Be2–Te1 (4.56 Å) and Be2–Te2 (4.56 Å)."]}, "run_times": {"this_property": ["The learned potential PET-OMat, relaxations of a supercell with an antisite pair, 2 runs (90 atoms): 2.1 min (6 defect positions) and 4.4 min (5 defect positions) on 16 vCPUs (AMD EPYC).", "r²SCAN relaxation in a fixed cell, 13 runs (90 atoms, 9 k-points): from 50 s (5 steps) to 2.7 min (12 steps) on 16 vCPUs (AMD EPYC), summing to 24 min.", "r²SCAN single point, 24 runs (90 atoms, 9 k-points): from 32 s to 4.0 min (spin-polarised) on 16 vCPUs (AMD EPYC), summing to 33 min.", "r²SCAN single point (10 atoms, 81 k-points): 8 s on 4 vCPUs (AMD EPYC).", "Together these used 17 vCPU-hours.", "Its runs, timed or not, include those on the perfect crystal."]}}